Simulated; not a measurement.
{"formula": "MgIr2Ge", "space_group": "P4/mmm", "property": "Bader charges", "method": {"name": "r²SCAN, with Bader's analysis of the density", "program": "our DFT code", "known_error": "In our tests on over 100 crystals, our DFT code's and VASP's mean charges of an element differed by 0.01 e in the median, and by about 0.3 e at most, in perchlorates, where our DFT code's match a calculation with all the electrons."}, "notes": ["A Bader charge is not an oxidation state: in a salt it's usually smaller, and in an alloy it also counts how the atoms share the space.", "Our own script averages the atoms' charges, and gives any maximum of the density on a bond between two like atoms of a non-metal or metalloid to those atoms.", "Electrons between the atoms, as in an electride, count as an atom's unless the density has a maximum there.", "The values leave out spin–orbit coupling."], "values": {"mean_charges_e": {"Mg": 1.64, "Ir": -1.08, "Ge": 0.51}, "mean_basin_volumes_Å3": {"Mg": 4.5, "Ir": 19.9, "Ge": 12.2}}, "structure": {"cell": {"a": 4.218, "c": 3.175}, "sites": [["Mg", "1a", 0, 0, 0], ["Ir", "2e", 0, 0.5, 0.5], ["Ge", "1c", 0.5, 0.5, 0]], "relaxed_in": "r²SCAN", "starting_structure": "a calculated one from the Open Quantum Materials Database"}, "ground_state": {"method": "r²SCAN", "program": "our DFT code", "energy_above_hull_meV_per_atom": 62, "magnetic_order": "none"}, "run_times": {"this_property": ["Our DFT code, r²SCAN single point with Bader charges (4 atoms, 3,630 k-points): 26 s on 4 vCPUs (Intel Xeon)."]}}